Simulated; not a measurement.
{"formula": "CdZn2O3", "space_group": "Cc", "property": "surface energy and band edges", "of": {"face": "(1 1 0)", "terminations": ["ZnO, with ZnO at 0.78 Å and O at 1.29 Å beneath it as cut", "Cd, with O at 0.21 Å and Cd at 0.84 Å beneath it as cut"]}, "method": {"name": "r²SCAN on a slab", "program": "dft"}, "notes": ["The slab's two sides differ, so its energy and stress are their means, and any pair of numbers is in the order of the terminations.", "The slab is bare and stoichiometric. A learned potential (PET-OMat) chose its cut.", "The remaining notes are on the crystal's structure and ground state.", "The gap of an oxide of Zn, Cd, In or tetravalent Sn in r²SCAN is often half the real one."], "caution": "Some of these results are doubtful; see the notes after them.", "values": {"mean_surface_energy_J_per_m2": null, "ionisation_energy_eV": null, "electron_affinity_eV": null}, "structure": {"cell": {"a": 5.761, "b": 10.081, "c": 5.713, "beta": 108.58}, "sites": [["Cd", "4a", 0, 0.0876, 0], ["Zn", "4a", 0.0004, 0.4176, 0.0068], ["Zn", "4a", 0.0017, 0.2558, 0.508], ["O", "4a", 0.0987, 0.4189, 0.3716], ["O", "4a", 0.1405, 0.2671, 0.8741], ["O", "4a", 0.1429, 0.0986, 0.403]], "relaxed_in": "r²SCAN", "starting_structure": "a calculated one from the Alexandria database", "slab": {"atoms": 60, "thickness_A": 24.0, "surface_cell": {"a": 5.71, "b": 5.81, "gamma": 99.1}}}, "ground_state": {"method": "r²SCAN", "program": "dft", "energy_above_hull_meV_per_atom": 47, "magnetic_order": "none"}, "notes_on_the_results": {"notes": ["As cut, the slab has an electric field inside, from a polar cut or from charge that passes between its sides, and it wasn't relaxed. Another termination of this face needn't have one. Such a field tilts a slab's levels, and makes its energy depend on its thickness. So its figures are unreliable, and none is given as a value.", "The cut breaks 9.2 Cd–O (2.19 Å) and 6.1 Zn–O (1.96 to 1.99 Å) bonds per nm², for the two new faces together."], "on_the_method": {"known_error": "None applies, since it gives no value."}}, "run_times": {"this_property": ["The learned potential PET-OMat, first guess at the structure, which DFT may not use (12 atoms): 8 s on 4 vCPUs (AMD EPYC).", "The learned potential PET-OMat, screening and relaxations of candidate slabs, 5 runs (at most 128 atoms): from 52 s (1 face) to 9.1 min (14 faces) on 16 vCPUs, summing to 16 min.", "r²SCAN relaxation in a fixed cell, 4 runs (cell with vacuum): from 32 s (36 atoms, 16 k-points, 3 steps) to 3.1 min (120 atoms, 8 k-points, 5 steps) on 16 vCPUs (AMD EPYC), summing to 6.1 min.", "r²SCAN single point, 19 runs: from 27 s (84 atoms, 3 k-points, cell with vacuum) to 12 min (120 atoms, 56 k-points, cell with vacuum) on 16 vCPUs (AMD EPYC), summing to 44 min.", "r²SCAN single point, 6 runs: from 19 s (12 atoms, 175 k-points) to 43 s (36 atoms, 9 k-points, cell with vacuum) on 4 vCPUs, summing to 3.1 min.", "r²SCAN single point with band energies, 2 runs (cell with vacuum): 96 s (48 atoms, 25 k-points, bands at 38 k-points) and 5.7 min (120 atoms, 10 k-points, bands at 22 k-points) on 16 vCPUs (AMD EPYC).", "r²SCAN single point with band energies (12 atoms, 5×5×5 k-mesh, bands at 1 k-point): 14 s on 4 vCPUs (AMD EPYC).", "HSE06 single point (12 atoms, 5×5×5 k-mesh): 27 s on 16 vCPUs (AMD EPYC).", "HSE06 single point, 2 runs (cell with vacuum): 5.7 min (36 atoms, 9 k-points) and 42 min (84 atoms, 3 k-points) on 16 vCPUs (AMD EPYC).", "Together these used 32 vCPU-hours.", "These runs were for 7 cuts of its faces together."]}}